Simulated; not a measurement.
{"series": "Loss of SMe2 from In(SMe2)Z3 as a neutral molecule, in the gas", "what_changes": "the ligand Z, which stays", "about": "These values are gathered from the members' own records, and the series may have further members that aren't given here. A pair of members is compared in the methods that have both. The methods disagree on it if two put it in opposite orders, each by more than any stated margin, and it's otherwise too close to tell if one is within that margin. Signs are counted likewise. A percentage is null where the mean size is within the margin. Agreement between methods doesn't show that they're right.", "quantities": [{"quantity": "the reaction's enthalpy at 298 K, in kJ/mol", "methods_and_checks": ["Single points, in Gaussian bases, on PBE0-D3(BJ) structures, with shared vibrational and spin–orbit terms. CCSD(T) is in a triple-zeta basis, with MP2's correction to quadruple zeta. A member may never have been made. The check that follows covers only the members that are marked as within it. On 25 measured binding enthalpies of neutral ligands (mostly CO on transition metals, and amines and ethers on group 13), ωB97M-V is off by a mean of 13 kJ/mol (12%), and misses the marks that were set beforehand."], "members": [{"member": "InH3(SMe2) (Z = H)", "note": "It's within the check.", "ωB97M-V": 64.2, "PBE0-D3(BJ)": 67.8, "r²SCAN-D4": 70.3, "ωB97M(2)": 66.4, "CCSD(T)": 64.9}, {"member": "InMe3(SMe2) (Z = Me)", "note": "It's within the check.", "ωB97M-V": 54.0, "PBE0-D3(BJ)": 55.3, "r²SCAN-D4": 56.7, "ωB97M(2)": 55.3, "CCSD(T)": 55.4}, {"member": "InF3(SMe2) (Z = F)", "note": "It's within the check.", "ωB97M-V": 123.7, "PBE0-D3(BJ)": 125.5, "r²SCAN-D4": 129.4, "ωB97M(2)": 125.1, "CCSD(T)": 124.3}, {"member": "InBr3(SMe2) (Z = Br)", "note": "It's within the check.", "ωB97M-V": 103.4, "PBE0-D3(BJ)": 106.6, "r²SCAN-D4": 105.2, "ωB97M(2)": 105.6, "CCSD(T)": 104.6}], "agreement": {"margin": 4.0, "all methods": {"on_each_member's_sign": {"agree": 4, "disagree": 0}, "on_each_pair's_order": {"agree": 6, "disagree": 0}}, "PBE0-D3(BJ) against ωB97M-V": {"on_each_member's_sign": {"agree": 4, "disagree": 0}, "on_each_pair's_order": {"agree": 6, "disagree": 0}, "mean_difference": 2.47, "mean_absolute_difference_as_percent_of_the_mean_size": 2.9, "mean_absolute_difference_in_changes_between_members_as_percent_of_their_mean_size": 3.3}, "r²SCAN-D4 against ωB97M-V": {"on_each_member's_sign": {"agree": 4, "disagree": 0}, "on_each_pair's_order": {"agree": 6, "disagree": 0}, "mean_difference": 4.07, "mean_absolute_difference_as_percent_of_the_mean_size": 4.7, "mean_absolute_difference_in_changes_between_members_as_percent_of_their_mean_size": 6.4}, "ωB97M(2) against ωB97M-V": {"on_each_member's_sign": {"agree": 4, "disagree": 0}, "on_each_pair's_order": {"agree": 6, "disagree": 0}, "mean_difference": 1.77, "mean_absolute_difference_as_percent_of_the_mean_size": 2.1, "mean_absolute_difference_in_changes_between_members_as_percent_of_their_mean_size": 1.4}, "CCSD(T) against ωB97M-V": {"on_each_member's_sign": {"agree": 4, "disagree": 0}, "on_each_pair's_order": {"agree": 6, "disagree": 0}, "mean_difference": 0.975, "mean_absolute_difference_as_percent_of_the_mean_size": 1.1, "mean_absolute_difference_in_changes_between_members_as_percent_of_their_mean_size": 1.2}}}, {"quantity": "the length of the bond that breaks, in Å", "methods_and_checks": ["Relaxed in PBE0-D3(BJ), in the DFT code. On 33 measured gas-phase bond lengths, PBE0-D3(BJ) is off by a mean of 0.009 Å (0.5%), and passes the marks that were set beforehand."], "members": [{"member": "InH3(SMe2) (Z = H)", "PBE0-D3(BJ)": 2.721}, {"member": "InMe3(SMe2) (Z = Me)", "PBE0-D3(BJ)": 2.789}, {"member": "InF3(SMe2) (Z = F)", "PBE0-D3(BJ)": 2.594}, {"member": "InBr3(SMe2) (Z = Br)", "PBE0-D3(BJ)": 2.628}]}]}